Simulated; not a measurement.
{"formula": "TaNb6", "space_group": "I4/mmm", "property": "relaxed structure and formation energy", "method": {"name": "r²SCAN", "program": "dft", "known_error": "On alloys and other crystals with few anions or none in our tests, it missed measured formation enthalpies by 0.05 eV per atom and volumes by 1.5% on average. Its competing phases and elements may have used one too. Put on one zero, their energies agreed within 0.13 meV per atom in nine of ten, but about one magnetic run in fifty ended in another state."}, "notes": ["A learned potential took the relaxation's first steps, and DFT finished it. No distortion of lower symmetry was looked for, except any that an order of spins or orbitals brings, so the crystal may be unstable against one.", "The values with spin–orbit coupling rest on a further run, with no atom moved. All the others leave it out.", "The hull is built from a list of measured and predicted phases of these elements, in the same method. Most of those were relaxed by a learned potential and then loosely by DFT, which in a few left the potential's cell as it was.", "In our tests the cohesive energies of 22 transition metals missed by 0.4 eV per atom on average, and a compound carries its elements' errors in proportion.", "The states at the Fermi level are averaged over about 0.1 eV.", "A label such as Nb1 counts that element's sites, in the structure's order.", "The formation energy is relative to bcc Ta and bcc Nb.", "Our list of phases has no other structure of this formula, so none was compared."], "values": {"formation_energy_eV_per_atom": 0.0, "energy_above_hull_meV_per_atom": 2, "cohesive_energy_eV_per_atom": 6.65, "band_gap_eV": 0.0, "states_at_fermi_level_per_eV_per_atom": 1.35, "unenhanced_sommerfeld_coefficient_mJ_per_K2_per_mol_of_atoms": 3.19, "density_g_per_cm3": 9.72, "volume_Å3_per_atom": 18.02, "magnetic_order": "none", "formation_energy_with_spin_orbit_eV_per_atom": -0.001, "band_gap_with_spin_orbit_eV": 0.0, "states_at_fermi_level_with_spin_orbit_per_eV_per_atom": 1.36, "dimensions_of_bonding": 3, "is_polar": false, "nearest_neighbours_Å": {"Nb–Nb": 2.85, "Ta–Nb": 2.87}, "neighbours": {"Ta": "10 Nb (8 at 2.87 and 2 at 3.31 Å) and 4 Ta at 3.30 Å", "Nb1": "13 Nb (8 at 2.85 to 2.86 and 5 at 3.30 to 3.31 Å) and 1 Ta at 3.31 Å", "Nb2": "14 Nb (8 at 2.86, 5 at 3.30 and 1 at 3.31 Å)", "Nb3": "10 Nb (4 at 2.85, 5 at 3.30 and 1 at 3.33 Å) and 4 Ta at 2.87 Å"}, "lowest_mixture_of_other_formulas": [{"formula": "Ta3Nb13", "space_group": "Amm2", "share_of_atoms": 0.643, "formation_energy_eV_per_atom": -0.003, "structure_is_from": "Alexandria"}, {"formula": "TaNb15", "space_group": "Cmmm", "share_of_atoms": 0.357, "formation_energy_eV_per_atom": -0.001, "structure_is_by_analogy": true}], "energy_above_that_mixture_meV_per_atom": 2}, "structure": {"cell": {"a": 3.3, "c": 23.161}, "sites": [["Ta", "2a", 0, 0, 0], ["Nb", "4e", 0, 0, 0.1428], ["Nb", "4e", 0, 0, 0.2857], ["Nb", "4e", 0, 0, 0.4282]], "relaxed_in": "r²SCAN", "before_relaxation": {"source": "a guess, made by putting other elements into another crystal's structure, and relaxing or resizing it with learned potentials", "space_group": "I4/mmm", "cell": {"a": 3.315, "c": 23.227}, "sites": [["Ta", "2a", 0, 0, 0], ["Nb", "4e", 0, 0, 0.1429], ["Nb", "4e", 0, 0, 0.2858], ["Nb", "4e", 0, 0, 0.4283]]}}, "notes_on_the_results": {"notes": ["The relaxed crystal is itself among the listed phases, one built by analogy with a form of TaMo₆.", "No lower state came from starting with parallel or opposed spins."]}, "run_times": {"relaxation_and_ground_state": ["The learned potential PET-MAD, first guess at the structure, which DFT may not use (7 atoms): 7 s on 4 vCPUs (AMD EPYC).", "r²SCAN single point, 22 runs: from 7 s (7 atoms, 256 k-points, light settings) to 20 s (14 atoms, 128 k-points, spin-polarised, light settings) on 4 vCPUs (AMD EPYC), summing to 4.1 min.", "r²SCAN relaxation (7 atoms, 288 k-points, 5 steps): 16 s on 4 vCPUs (AMD EPYC).", "r²SCAN relaxation (7 atoms, 675 k-points, 4 steps): 8 s on 16 vCPUs (AMD EPYC).", "r²SCAN single point with band energies (7 atoms, 400 k-points, bands at 157 k-points): 16 s on 4 vCPUs (AMD EPYC).", "r²SCAN single point with density of states (7 atoms, 144 k-points, 1,152-point k-mesh for the density of states): 12 s on 4 vCPUs (AMD EPYC).", "r²SCAN+SOC single point with density of states (7 atoms, 144 k-points, 1,152-point k-mesh for the density of states): 11 s on 16 vCPUs (AMD EPYC).", "Together these used 25 vCPU-minutes."]}}